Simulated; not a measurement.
{"formula": "Cu(C4H4N2)(SCN)", "space_group": "P2_1", "property": "Raman spectrum", "method": {"name": "harmonic modes at Γ, from force constants by displacements in r²SCAN+rVV10, and Born charges and Raman tensors by perturbation theory in r²SCAN, with Placzek's formula for a powder's areas at 532 nm and 300 K, off resonance", "program": "The DFT code, with our own scripts for the modes, their symmetries and their areas", "known_error": "In our tests on 40 insulators, half of 110 measured Raman lines were met within 1.4%, and nine in ten within 7%; the line of largest area was the one that is measured strongest in 8 of 10 crystals (whose spectra we took from memory), and no efficiency was set against a measured one."}, "notes": ["Strongest means of largest area. Widths aren't calculated, and a narrow line may stand taller.", "Only a few kinds of bond are examined in naming a mode's motion, so it may also stretch others.", "Polar modes are given at their transverse frequencies, with only the Raman area that is scattered within about 15 cm⁻¹ of those. Their longitudinal and oblique waves scatter at other frequencies, and are left out of the lines, the total and the shares.", "Copper's filled 3d levels lie too high in r²SCAN, which often makes the gap far too narrow, so the electrons' response may be several times too large.", "Stability away from Γ wasn't calculated.", "The remaining notes are on the crystal's structure and ground state.", "r²SCAN+rVV10 puts Cu's and Ag's filled d levels too high, so such a compound's gap is typically 0.6 to 1.1 eV too narrow, and can close."], "caution": "Some of these results are doubtful; see the notes after them.", "values": {"lines_allowed_by_symmetry": 81, "strongest_line_cm-1": 2133, "strongest_line_percent_of_area": 30, "strongest_line_efficiency_1e-9_per_cm_per_sr": 1600, "total_efficiency_1e-9_per_cm_per_sr": 5300, "lines": [{"frequency_cm-1": 32, "symmetry": "A", "area_percent_of_strongest": null, "kinetic_energy_and_motion": "Cu 58%, S 21%, N 16%"}, {"frequency_cm-1": 36, "symmetry": "A", "area_percent_of_strongest": null, "kinetic_energy_and_motion": "Cu 52%, S 15%, N 15%"}, {"frequency_cm-1": 57, "symmetry": "B", "area_percent_of_strongest": 10, "kinetic_energy_and_motion": "C 60%, Cu 25%"}, {"frequency_cm-1": 68, "symmetry": "A", "area_percent_of_strongest": 6, "kinetic_energy_and_motion": "C 69%; shifts C₄H₄N₂ groups"}, {"frequency_cm-1": 74, "symmetry": "A", "area_percent_of_strongest": 14, "kinetic_energy_and_motion": "C 76%; shifts C₄H₄N₂ groups"}, {"frequency_cm-1": 91, "symmetry": "B", "area_percent_of_strongest": 6, "kinetic_energy_and_motion": "C 39%, N 33%, Cu 20%; shifts C₄H₄N₂ groups"}, {"frequency_cm-1": 92, "symmetry": "A", "area_percent_of_strongest": 8, "kinetic_energy_and_motion": "N 41%, C 35%; turns C₄H₄N₂ groups"}, {"frequency_cm-1": 101, "symmetry": "B", "area_percent_of_strongest": "<1", "kinetic_energy_and_motion": "Cu 32%, C 27%, N 26%"}, {"frequency_cm-1": 108, "symmetry": "B", "area_percent_of_strongest": 11, "kinetic_energy_and_motion": "C 46%, N 28%; turns C₄H₄N₂ groups"}, {"frequency_cm-1": 128, "symmetry": "B", "area_percent_of_strongest": 3, "kinetic_energy_and_motion": "N 40%, C 30%, Cu 21%"}, {"frequency_cm-1": 136, "symmetry": "B", "area_percent_of_strongest": 8, "kinetic_energy_and_motion": "C 43%, N 25%, Cu 17%; turns C₄H₄N₂ groups"}, {"frequency_cm-1": 138, "symmetry": "A", "area_percent_of_strongest": 3, "kinetic_energy_and_motion": "C 45%, N 26%; turns C₄H₄N₂ groups"}, {"frequency_cm-1": 153, "symmetry": "B", "area_percent_of_strongest": 3, "kinetic_energy_and_motion": "N 42%, C 33%"}, {"frequency_cm-1": 154, "symmetry": "A", "area_percent_of_strongest": 8, "kinetic_energy_and_motion": "C 29%, S 27%, N 24%"}, {"frequency_cm-1": 159, "symmetry": "A", "area_percent_of_strongest": 1, "kinetic_energy_and_motion": "N 64%, C 22%"}, {"frequency_cm-1": 167, "symmetry": "A", "area_percent_of_strongest": 4, "kinetic_energy_and_motion": "N 51%, S 29%; turns SCN groups"}, {"frequency_cm-1": 168, "symmetry": "B", "area_percent_of_strongest": 5, "kinetic_energy_and_motion": "Cu 34%, N 25%, S 22%"}, {"frequency_cm-1": 182, "symmetry": "A", "area_percent_of_strongest": 2, "kinetic_energy_and_motion": "S 48%, N 20%, C 15%"}, {"frequency_cm-1": 187, "symmetry": "A", "area_percent_of_strongest": 6, "kinetic_energy_and_motion": "N 33%, S 32%, C 25%"}, {"frequency_cm-1": 188, "symmetry": "B", "area_percent_of_strongest": 10, "kinetic_energy_and_motion": "S 46%, N 35%"}, {"frequency_cm-1": 203, "symmetry": "A", "area_percent_of_strongest": 9, "kinetic_energy_and_motion": "C 40%, N 23%, S 19%"}, {"frequency_cm-1": 204, "symmetry": "B", "area_percent_of_strongest": 4, "kinetic_energy_and_motion": "S 47%, N 32%; turns SCN groups"}, {"frequency_cm-1": 220, "symmetry": "B", "area_percent_of_strongest": "<1", "kinetic_energy_and_motion": "C 35%, S 28%, N 18%"}, {"frequency_cm-1": 279, "symmetry": "A", "area_percent_of_strongest": 29, "kinetic_energy_and_motion": "Cu 54%, S 29%"}, {"frequency_cm-1": 300, "symmetry": "B", "area_percent_of_strongest": "<1", "kinetic_energy_and_motion": "S 40%, Cu 36%"}, {"frequency_cm-1": 374, "symmetry": "A", "area_percent_of_strongest": "<1", "kinetic_energy_and_motion": "C 52%, N 24%, H 24%; bends C₄H₄N₂ groups"}, {"frequency_cm-1": 379, "symmetry": "B", "area_percent_of_strongest": "<1", "kinetic_energy_and_motion": "C 53%, N 25%, H 23%; bends C₄H₄N₂ groups"}, {"frequency_cm-1": 398, "symmetry": "B", "area_percent_of_strongest": 1, "kinetic_energy_and_motion": "C 41%, N 36%, H 22%; bends C₄H₄N₂ groups"}, {"frequency_cm-1": 401, "symmetry": "A", "area_percent_of_strongest": 1, "kinetic_energy_and_motion": "C 41%, N 38%, H 21%; bends C₄H₄N₂ groups"}, {"frequency_cm-1": 435, "symmetry": "A", "area_percent_of_strongest": "<1", "kinetic_energy_and_motion": "C 71%, N 21%; bends SCN groups"}, {"frequency_cm-1": 438, "symmetry": "B", "area_percent_of_strongest": 1, "kinetic_energy_and_motion": "C 71%, N 24%; bends SCN groups"}, {"frequency_cm-1": 443, "symmetry": "A", "area_percent_of_strongest": "<1", "kinetic_energy_and_motion": "C 73%, N 21%; bends SCN groups"}, {"frequency_cm-1": 449, "symmetry": "B", "area_percent_of_strongest": "<1", "kinetic_energy_and_motion": "C 70%, N 25%; bends SCN groups"}, {"frequency_cm-1": 648, "symmetry": "B", "area_percent_of_strongest": "<1", "kinetic_energy_and_motion": "C 59%, N 35%; bends C₄H₄N₂ groups"}, {"frequency_cm-1": 649, "symmetry": "A", "area_percent_of_strongest": "<1", "kinetic_energy_and_motion": "C 59%, N 34%; bends C₄H₄N₂ groups"}, {"frequency_cm-1": 685, "symmetry": "B", "area_percent_of_strongest": 1, "kinetic_energy_and_motion": "C 70%, N 22%; bends C₄H₄N₂ groups"}, {"frequency_cm-1": 685, "symmetry": "A", "area_percent_of_strongest": "<1", "kinetic_energy_and_motion": "C 70%, N 22%; bends C₄H₄N₂ groups"}, {"frequency_cm-1": 756, "symmetry": "A", "area_percent_of_strongest": "<1", "kinetic_energy_and_motion": "H 63%, C 21%, N 16%; bends C₄H₄N₂ groups"}, {"frequency_cm-1": 757, "symmetry": "B", "area_percent_of_strongest": "<1", "kinetic_energy_and_motion": "H 68%, C 20%; bends C₄H₄N₂ groups"}, {"frequency_cm-1": 776, "symmetry": "B", "area_percent_of_strongest": "<1", "kinetic_energy_and_motion": "N 36%, C 34%, H 29%; bends C₄H₄N₂ groups"}, {"frequency_cm-1": 779, "symmetry": "A", "area_percent_of_strongest": "<1", "kinetic_energy_and_motion": "H 36%, C 32%, N 32%; bends C₄H₄N₂ groups"}, {"frequency_cm-1": 799, "symmetry": "B", "area_percent_of_strongest": "<1", "kinetic_energy_and_motion": "N 41%, S 34%, C 24%; stretches C–S"}, {"frequency_cm-1": 806, "symmetry": "A", "area_percent_of_strongest": 18, "kinetic_energy_and_motion": "N 40%, S 35%, C 24%; stretches C–S"}, {"frequency_cm-1": 944, "symmetry": "A", "area_percent_of_strongest": 1, "kinetic_energy_and_motion": "H 78%, C 22%; bends C₄H₄N₂ groups"}, {"frequency_cm-1": 946, "symmetry": "B", "area_percent_of_strongest": "<1", "kinetic_energy_and_motion": "H 78%, C 22%; bends C₄H₄N₂ groups"}, {"frequency_cm-1": 986, "symmetry": "A", "area_percent_of_strongest": "<1", "kinetic_energy_and_motion": "H 69%, C 30%; bends C₄H₄N₂ groups"}, {"frequency_cm-1": 990, "symmetry": "B", "area_percent_of_strongest": "<1", "kinetic_energy_and_motion": "H 70%, C 29%; bends C₄H₄N₂ groups"}, {"frequency_cm-1": 1000, "symmetry": "B", "area_percent_of_strongest": 2, "kinetic_energy_and_motion": "N 56%, C 37%"}, {"frequency_cm-1": 1004, "symmetry": "A", "area_percent_of_strongest": 16, "kinetic_energy_and_motion": "N 56%, C 36%"}, {"frequency_cm-1": 1025, "symmetry": "B", "area_percent_of_strongest": "<1", "kinetic_energy_and_motion": "H 73%, C 27%; bends C₄H₄N₂ groups"}, {"frequency_cm-1": 1028, "symmetry": "A", "area_percent_of_strongest": "<1", "kinetic_energy_and_motion": "H 73%, C 26%; bends C₄H₄N₂ groups"}, {"frequency_cm-1": 1081, "symmetry": "B", "area_percent_of_strongest": "<1", "kinetic_energy_and_motion": "C 58%, H 23%, N 19%; bends C₄H₄N₂ groups"}, {"frequency_cm-1": 1082, "symmetry": "A", "area_percent_of_strongest": 1, "kinetic_energy_and_motion": "C 57%, H 31%; bends C₄H₄N₂ groups"}, {"frequency_cm-1": 1092, "symmetry": "A", "area_percent_of_strongest": "<1", "kinetic_energy_and_motion": "N 49%, C 28%, H 24%; bends C₄H₄N₂ groups"}, {"frequency_cm-1": 1094, "symmetry": "B", "area_percent_of_strongest": "<1", "kinetic_energy_and_motion": "H 44%, C 30%, N 26%"}, {"frequency_cm-1": 1094, "symmetry": "A", "area_percent_of_strongest": 1, "kinetic_energy_and_motion": "C 44%, H 43%"}, {"frequency_cm-1": 1097, "symmetry": "B", "area_percent_of_strongest": "<1", "kinetic_energy_and_motion": "C 38%, N 32%, H 29%; bends C₄H₄N₂ groups"}, {"frequency_cm-1": 1161, "symmetry": "B", "area_percent_of_strongest": "<1", "kinetic_energy_and_motion": "H 87%; bends C₄H₄N₂ groups"}, {"frequency_cm-1": 1167, "symmetry": "A", "area_percent_of_strongest": "<1", "kinetic_energy_and_motion": "H 86%; bends C₄H₄N₂ groups"}, {"frequency_cm-1": 1235, "symmetry": "A", "area_percent_of_strongest": 4, "kinetic_energy_and_motion": "N 44%, C 41%, H 16%; stretches C–N"}, {"frequency_cm-1": 1235, "symmetry": "B", "area_percent_of_strongest": "<1", "kinetic_energy_and_motion": "N 43%, C 41%, H 16%; stretches C–N"}, {"frequency_cm-1": 1310, "symmetry": "A", "area_percent_of_strongest": "<1", "kinetic_energy_and_motion": "H 65%, N 22%; bends C₄H₄N₂ groups"}, {"frequency_cm-1": 1311, "symmetry": "B", "area_percent_of_strongest": "<1", "kinetic_energy_and_motion": "H 66%, N 21%; bends C₄H₄N₂ groups"}, {"frequency_cm-1": 1428, "symmetry": "B", "area_percent_of_strongest": "<1", "kinetic_energy_and_motion": "H 51%, C 40%; bends C₄H₄N₂ groups"}, {"frequency_cm-1": 1429, "symmetry": "A", "area_percent_of_strongest": "<1", "kinetic_energy_and_motion": "H 52%, C 40%; bends C₄H₄N₂ groups"}, {"frequency_cm-1": 1479, "symmetry": "A", "area_percent_of_strongest": 1, "kinetic_energy_and_motion": "H 44%, C 43%"}, {"frequency_cm-1": 1480, "symmetry": "B", "area_percent_of_strongest": 1, "kinetic_energy_and_motion": "H 44%, C 43%"}, {"frequency_cm-1": 1591, "symmetry": "A", "area_percent_of_strongest": "<1", "kinetic_energy_and_motion": "C 77%; stretches C–C"}, {"frequency_cm-1": 1591, "symmetry": "B", "area_percent_of_strongest": "<1", "kinetic_energy_and_motion": "C 77%; stretches C–C"}, {"frequency_cm-1": 1600, "symmetry": "B", "area_percent_of_strongest": 6, "kinetic_energy_and_motion": "C 77%; stretches C–C"}, {"frequency_cm-1": 1601, "symmetry": "A", "area_percent_of_strongest": 4, "kinetic_energy_and_motion": "C 77%; stretches C–C"}, {"frequency_cm-1": 2133, "symmetry": "A", "area_percent_of_strongest": 100, "kinetic_energy_and_motion": "C 59%, N 41%; stretches C–N"}, {"frequency_cm-1": 2141, "symmetry": "B", "area_percent_of_strongest": 7, "kinetic_energy_and_motion": "C 59%, N 41%; stretches C–N"}, {"frequency_cm-1": 3156, "symmetry": "A", "area_percent_of_strongest": 3, "kinetic_energy_and_motion": "H 92%; stretches C–H"}, {"frequency_cm-1": 3156, "symmetry": "B", "area_percent_of_strongest": "<1", "kinetic_energy_and_motion": "H 92%; stretches C–H"}, {"frequency_cm-1": 3184, "symmetry": "A", "area_percent_of_strongest": "<1", "kinetic_energy_and_motion": "H 92%; stretches C–H"}, {"frequency_cm-1": 3184, "symmetry": "B", "area_percent_of_strongest": "<1", "kinetic_energy_and_motion": "H 92%; stretches C–H"}, {"frequency_cm-1": 3202, "symmetry": "B", "area_percent_of_strongest": "<1", "kinetic_energy_and_motion": "H 92%; stretches C–H"}, {"frequency_cm-1": 3202, "symmetry": "A", "area_percent_of_strongest": "<1", "kinetic_energy_and_motion": "H 92%; stretches C–H"}, {"frequency_cm-1": 3209, "symmetry": "A", "area_percent_of_strongest": 4, "kinetic_energy_and_motion": "H 91%; stretches C–H"}, {"frequency_cm-1": 3210, "symmetry": "B", "area_percent_of_strongest": "<1", "kinetic_energy_and_motion": "H 91%; stretches C–H"}], "optical_modes_by_where_symmetry_allows_them": {"Raman and infrared": "41A + 40B"}, "mean_electronic_permittivity": 3.8}, "structure": {"cell": {"a": 3.695, "b": 10.457, "c": 8.198, "beta": 98.17}, "sites": [["Cu", "2a", 0.2016, 0, 0.0967], ["C", "2a", 0.1078, 0.8489, 0.5483], ["C", "2a", 0.194, 0.7192, 0.5462], ["C", "2a", 0.2881, 0.2895, 0.0848], ["C", "2a", 0.3052, 0.6728, 0.404], ["C", "2a", 0.3201, 0.7581, 0.2753], ["N", "2a", 0.1264, 0.928, 0.4229], ["N", "2a", 0.2335, 0.8818, 0.2854], ["N", "2a", 0.2443, 0.1789, 0.097], ["H", "2a", 0.019, 0.893, 0.6557], ["H", "2a", 0.1707, 0.6583, 0.6508], ["H", "2a", 0.3812, 0.5738, 0.3914], ["H", "2a", 0.403, 0.7285, 0.1595], ["S", "2a", 0.3452, 0.4447, 0.0697]], "relaxed_in": "r²SCAN+rVV10", "starting_structure": "a measured one from the Crystallography Open Database"}, "ground_state": {"method": "r²SCAN+rVV10", "program": "dft", "energy_above_hull_meV_per_atom": 309, "magnetic_order": "none"}, "notes_on_the_results": {"notes": ["Its lines under 50 cm⁻¹ aren't counted among the strongest, in the shares or in the efficiencies. They lie close to the laser's own line, and their areas go nearly as the inverse square of an unsure frequency. As calculated, and in percent of the strongest line above 50 cm⁻¹, those areas are 4 at 32 and 13 at 36 cm⁻¹.", "In the vibration at 2133 cm⁻¹, with the largest move of an atom taken as 0.1 Å, the first-order changes of length include 0.00 to +0.18 Å for C–N (1.17 to 1.34 Å long, and changing most at 1.17), −0.10 Å for C–S (1.64 Å long) and −0.08 to 0.00 Å for Cu–N (1.88 to 1.97 Å long, and changing most at 1.88).", "For the three strongest lines above 50 cm⁻¹, the sites with at least 15% of the kinetic energy are: C3 (59%) and N3 (41%) in the A line at 2133 cm⁻¹; Cu (54%) and S (29%) in the A line at 279 cm⁻¹; N3 (40%), S (35%) and C3 (24%) in the A line at 806 cm⁻¹. An element's sites are numbered in the structure's order.", "With a least direct gap of only 1.48 eV in r²SCAN+rVV10, the Raman strengths are rough, and in our test a gap of 1.2 eV gave ZnO the wrong strongest line. They grow fast as a gap narrows, so any error in the gap shows in them, and a laser of 2.33 eV that is near the real gap, or above it, gives other strengths, by resonance.", "The remaining notes are on the crystal's structure and ground state.", "Its volume ends 7% smaller than in the measured structure from which it began. The calculation leaves out thermal and zero-point expansion."]}, "run_times": {"this_property": ["r²SCAN+rVV10 finite-difference Γ-point phonons with their ground state (28 atoms, 72 k-points): 24 min on 16 vCPUs (Intel Xeon).", "r²SCAN DFPT permittivity and Born charges with their ground state (28 atoms, 72 k-points, further k-points of its own for the field's response): 20 s on 16 vCPUs (AMD EPYC).", "r²SCAN DFPT Raman tensors and χ⁽²⁾ with their ground state (28 atoms, 54 k-points, further k-points of its own for the field's response): 2.3 min on 16 vCPUs (Intel Xeon).", "Together these used 7.1 vCPU-hours."]}}